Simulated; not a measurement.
{"formula": "La2MoCrC3", "space_group": "Cm", "property": "plasma frequency and Fermi velocity", "method": {"name": "r²SCAN", "program": "The DFT code and BoltzTraP2 26.3.1", "known_error": "In our tests on 28 metals, its plasma frequencies missed the measured ones by 13% in the median and were mostly too high, most of all in the magnets Fe and FeSn, at 1.7 and 2.6 times the measured."}, "notes": ["BoltzTraP2 interpolated the bands from 264 irreducible k-points. The sums over the Fermi surface are at 300 K, without spin–orbit coupling. The plasma frequency is Drude's, unscreened. All electrons are taken to have one mean free path λ, which isn't calculated. Correlations that make electrons heavier are left out.", "These are the figures of the magnetic order that is given, and can change much with that order.", "The remaining notes are on the crystal's structure and ground state.", "r²SCAN puts the magnetic metals Cr, Fe and Co too low in energy beside many of their compounds, so one that has been made can seem unstable, most of all where that element is among its competing phases.", "r²SCAN can give a metal moments that are too large, or that the real one lacks, and can choose the wrong order."], "structure": {"cell": {"a": 12.197, "b": 3.49, "c": 5.971, "beta": 118.66}, "sites": [["La", "2a", 0, 0, 0], ["La", "2a", 0.2003, 0, 0.6163], ["Mo", "2a", 0.434, 0, 0.4819], ["Cr", "2a", 0.7658, 0, 0.115], ["C", "2a", 0.3456, 0, 0.0878], ["C", "2a", 0.6046, 0, 0.8154], ["C", "2a", 0.8464, 0, 0.5087]], "relaxed_in": "r²SCAN", "starting_structure": "a calculated one from the Open Quantum Materials Database"}, "values": {"plasma_frequency_eV": 1.98, "rms_fermi_velocity_1e5_m_per_s": 2.12, "resistivity_times_mean_free_path_1e-16_ohm_m2": 29.0, "lowest_plasma_frequency_eV": 1.5, "highest_plasma_frequency_eV": 2.27, "resistivity_times_mean_free_path_along_best_axis_1e-16_ohm_m2": 22.4, "resistivity_times_mean_free_path_along_worst_axis_1e-16_ohm_m2": 44.9}, "ground_state": {"method": "r²SCAN", "program": "dft", "energy_above_hull_meV_per_atom": 60, "magnetic_order": "antiferromagnetic"}, "notes_on_the_results": {"notes": ["The plasma frequency is 2.27 eV along b, 2.08 at 25° from [101] and 1.50 at 16° from [10−1], with a root mean square of 1.98. On their own k-mesh, these sums have 0.53 states per eV and atom at the Fermi level.", "The resistivity times λ is 22.4 × 10⁻¹⁶ Ω m² along b, 27.4 at 25° from [101] and 44.9 at 17° from [10−1], with a harmonic mean of 29.0."]}, "run_times": {"this_property": ["r²SCAN single point with band energies, 3 runs (14 atoms, 392 k-points, spin-polarised): from 37 s (bands at 104 k-points) to 74 s (bands at 320 k-points) on 16 vCPUs (AMD EPYC), summing to 2.7 min.", "BoltzTraP2, band interpolation and Boltzmann transport, 2 runs (14 atoms, 12 bands): 3 s (104 irreducible k-points) and 4 s (264 irreducible k-points) on 4 vCPUs (AMD EPYC).", "Together these used 44 vCPU-minutes."]}}